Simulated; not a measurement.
{"formula": "Mg3Ir5Si2", "space_group": "P4/mbm", "property": "optical response and colour of a metal", "method": {"name": "r²SCAN", "program": "dft", "known_error": "In our tests on 21 metals, its reflectance near 633 nm missed the measured one by 4 percentage points in the median, but by 19 to 28 in copper, TiN and AuAl₂, and in an earlier test by 38 in VN."}, "notes": ["The spectrum is that of independent particles, without local fields or spin–orbit coupling. The free electrons' damping isn't calculated, but taken as 0.1 eV. The transitions between bands are smeared by 0.1 eV, and their lifetimes, which would smooth peaks and dips, are left out.", "A reflectance is a flat surface's at normal incidence, and the colour is that of its mirror reflection in daylight. They and ε are means over polarisations. The film is free-standing and has that mean ε, and the sunlight is AM1.5G. The sphere is far smaller than the wavelength, and a value for a range is a mean over photon energy.", "The lowest plasmon is taken as the first energy at which ε₁ rises through zero with an ε₂ under 2, or under 5 if that zero is sharp. The strongest peak of energy loss can lie far higher. Over 8 eV ε₁ often grazes zero, so the plasmon can be many eV wide, and another zero could have counted. Its energy hasn't been tested against measurement."], "structure": {"cell": {"a": 9.642, "c": 3.222}, "sites": [["Mg", "2a", 0, 0, 0], ["Mg", "4g", 0.1723, 0.6723, 0], ["Ir", "2c", 0, 0.5, 0.5], ["Ir", "8j", 0.071, 0.2069, 0.5], ["Si", "4g", 0.3702, 0.8702, 0]], "relaxed_in": "r²SCAN", "starting_structure": "a calculated one from the Alexandria database"}, "values": {"unscreened_plasma_energy_of_free_electrons_eV": 3.9, "least_unscreened_plasma_energy_over_polarisations_eV": 3.07, "polarisation_of_plasmon_and_onset": "along c", "lowest_plasmon_eV": 20.61, "interband_onset_eV": null, "reflectance_percent": {"450 nm": 44, "550 nm": 51, "633 nm": 55, "650 nm": 55}, "permittivity_at_633_nm": {"ε1": -1.1, "ε2": 13}, "interband_ε2": {"0.5 eV": 98, "0.75 eV": 62, "1 eV": 29, "1.25 eV": 16, "1.5 eV": 15, "2 eV": 13, "3 eV": 11, "5 eV": 6.3}, "plasmonic_quality_−ε1/ε2_at_633_nm": 0.08, "colour_CIELAB": {"L*": 77, "a*": 0, "b*": 7, "C*": 7}, "sunlight_absorbed_by_an_opaque_piece_percent": 41, "daylight_through_a_10_nm_film_percent": 33, "width_of_hyperbolic_range_eV": 0.0, "absorption_of_a_small_sphere_in_water_um2_per_um3": {"400 to 700 nm": 20, "700 to 1350 nm": 6.1}, "mean_interband_ε2_from_800_to_2500_nm": 40}, "ground_state": {"method": "r²SCAN", "program": "dft", "energy_above_hull_meV_per_atom": 75, "magnetic_order": "none"}, "notes_on_the_results": {"notes": ["The free electrons' plasma energy is 3.90 eV (3.1 across c and 5.2 along c). The plasmon is given for light polarised along c, where the crystal conducts best. That polarisation's ε₁ first rises through zero at 3.04 eV, but with an ε₂ of 8.9 that is too damped to count as a plasmon. The lowest zero that is sharp, or has little loss, is the plasmon at 20.61 eV.", "For light polarised along c, the ε₂ of the transitions between bands is already over 1 at 0.3 eV, the lowest energy that is looked at, so no onset is given. A clear window, in which it stays under 1 just above the plasmon, is looked for only where the plasmon lies under 5 eV.", "At 633 nm, by axis, ε is 4.4 + 16i across c and −12 + 8.8i along c. Depending on the polarisation, it reflects 46% across c and 74% along c, a contrast of 28 points.", "The absorption of a small sphere of it in water has no strong, clear peak between 0.5 and 5 eV, but rises to 50 μm² per μm³ by 5 eV. The sphere's plasmon needs ε₁ near −3.5 and a small ε₂.", "From 1.39 eV to 3.03 eV, ε₁ is negative for one polarisation and positive for another, and that is the widest of several such stretches. But to count as hyperbolic it has to be larger in size than ε₂ in both, and no such range is 0.05 eV wide. Within that stretch it comes nearest at 1.92 eV, where ε is 4.4 + 15i across c and −13 + 9.1i along c."]}, "run_times": {"this_property": ["r²SCAN single point with independent-particle optics (20 atoms, 224 k-points, 112-point k-mesh for the optics, 265 bands, k·p interpolation between the k-points): 3.7 min on 4 vCPUs (Intel Xeon)."]}}